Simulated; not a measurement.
{"formula": "SmAsO4", "space_group": "I4_1/a", "property": "Seebeck coefficient against doping and temperature", "of": {"carriers": "electrons"}, "method": {"name": "Boltzmann equation at a constant relaxation time, on r²SCAN's bands with spin–orbit coupling", "program": "VASP 6.6.1 and BoltzTraP2 26.3.1", "known_error": "In our only tests with gaps over 1 eV in r²SCAN, on three oxides and TiCoSb, whose gaps reach 2.2 eV, it fell short of all 14 measured coefficients, typically by a third."}, "notes": ["The bands are VASP's, with its own PAW files, since our DFT code can't give spin–orbit coupling with the PAW files that we made to hold 4f in the core. So their gap without the coupling can differ from the ground state's.", "BoltzTraP2 interpolated the bands from 195 k-points that symmetry leaves distinct, and misses further points near the edges by about 1 meV.", "Each mass is that of one parabolic band with as many electrons and the same conductivity or Seebeck coefficient.", "The values without an axis are for grains of all orientations side by side.", "While one sign of carrier conducts, the coefficient depends on how the relaxation time changes with energy, and not on its length. The second set of values has scattering in proportion to the density of states, which in doped crystals missed measurements by more, nearly always falling short, and sometimes had the wrong sign.", "Doping only moves the Fermi level in the static crystal's bands, which is crude at 10²¹ per cm³. Phonon drag and polarons are left out, and whether the crystal can be so doped or so heated isn't calculated.", "The remaining notes are on the crystal's structure and ground state.", "Sm is calculated as trivalent, with its 4f electrons held in the core, so their moment and levels are left out. Its PAW file is pslibrary's, regenerated with an added f projector that was set by agreement with VASP.", "Sm's empty 4f level may really lie below the conduction band, and narrow the gap.", "The gap in r²SCAN is usually too narrow, unless a real 4f level lies inside it."], "caution": "Some of these results are doubtful; see the notes after them.", "values": {"net_doping_per_cm3": [1e+18, 1e+19, 1e+20, 1e+21], "seebeck_coefficient_microvolt_per_K": {"300 K": [-424, -240, -151, -87], "600 K": [-641, -447, -278, -142], "900 K": [-737, -540, -348, -175]}, "seebeck_coefficient_with_scattering_by_density_of_states_microvolt_per_K": {"300 K": [-346, -160, -5, -25], "600 K": [-475, -280, -102, -28], "900 K": [-569, -372, -183, -61]}, "seebeck_coefficient_by_axis_microvolt_per_K": {"a": {"300 K": [-429, -247, -164, -91], "600 K": [-656, -462, -291, -147], "900 K": [-747, -549, -357, -180]}, "c": {"300 K": [-412, -225, -115, -69], "600 K": [-594, -400, -233, -119], "900 K": [-698, -500, -312, -154]}}, "conductivity_over_relaxation_time_1e18_per_ohm_m_s": {"300 K": [0.054, 0.53, 4.2, 28], "600 K": [0.037, 0.36, 3.3, 26], "900 K": [0.029, 0.28, 2.8, 24]}, "conductivity_over_relaxation_time_by_axis_1e18_per_ohm_m_s": {"a": {"300 K": [0.056, 0.55, 4.6, 35], "600 K": [0.041, 0.41, 3.9, 33], "900 K": [0.034, 0.34, 3.4, 30]}, "c": {"300 K": [0.051, 0.5, 3.4, 15], "600 K": [0.027, 0.26, 2.2, 13], "900 K": [0.017, 0.17, 1.6, 12]}}, "fermi_level_above_the_conduction_band_bottom_eV": {"300 K": [-0.06, 0.01, 0.11, 0.22], "600 K": [-0.21, -0.09, 0.04, 0.2], "900 K": [-0.41, -0.23, -0.05, 0.16]}, "conductivity_mass_in_electron_masses": {"300 K": [0.52, 0.53, 0.67, 1.0], "600 K": [0.77, 0.78, 0.85, 1.1], "900 K": [0.99, 0.99, 1.0, 1.2]}, "seebeck_mass_in_electron_masses": {"300 K": [0.58, 0.63, 1.3, 3.1], "600 K": [1.6, 1.6, 2.0, 2.8], "900 K": [2.2, 2.2, 2.3, 2.6]}, "highest_power_factor_over_relaxation_time_1e10_W_per_m_K2_s": {"300 K": 22, "600 K": 53, "900 K": 74}, "doping_at_that_power_factor_per_cm3": {"300 K": 7e+20, "600 K": 1e+21, "900 K": 1e+21}, "seebeck_coefficient_at_that_power_factor_microvolt_per_K": {"300 K": -100, "600 K": -142, "900 K": -175}, "gap_of_these_bands_eV": 4.86}, "structure": {"origin_choice": 2, "cell": {"a": 5.071, "c": 11.456}, "sites": [["Sm", "4a", 0, 0.25, 0.125], ["As", "4b", 0, 0.25, 0.625], ["O", "16f", 0.1395, 0.0023, 0.703]], "relaxed_in": "r²SCAN", "starting_structure": "a calculated one from the Materials Project"}, "ground_state": {"method": "r²SCAN", "program": "our DFT code", "energy_above_hull_meV_per_atom": 0, "magnetic_order_without_4f_moments": "none"}, "notes_on_the_results": {"notes": ["The bands have a gap of 4.86 eV, against a gap of 4.88 eV without spin–orbit coupling. The 4f electrons of Sm are held in the core. That leaves out their moments, which would scatter the carriers, and their levels, which may lie in the gap and trap them.", "Within 0.3 eV of their bottom, the conduction bands have minima at Γ (one valley) and at a point near k = (0.12, 0.52, 0) (4 valleys, 0.14 eV higher). Here k is in the reciprocal axes of the conventional cell. Valleys with a barrier of under 15 meV between them count as one.", "The highest power factor is sought among the dopings of 10¹⁷ to 10²¹ per cm³ that give the coefficient the carriers' own sign, and leave the Fermi level within 0.5 eV of the gap. At 600 and 900 K it is still rising at one of those limits."]}, "run_times": {"this_property": ["VASP, r²SCAN single point, 2 runs (12 atoms): 43 s (32 k-points, light settings) and 98 s (144 k-points) on 4 vCPUs (AMD EPYC).", "VASP, r²SCAN single point with band energies (12 atoms, 75 k-points, bands at 91 k-points): 4.6 min on 4 vCPUs (AMD EPYC).", "VASP, r²SCAN+SOC single point with band energies, 3 runs (12 atoms, 75 k-points): from 5.6 min (bands at 21 k-points) to 19 min (bands at 166 k-points) on 16 vCPUs, summing to 32 min.", "BoltzTraP2, band interpolation and Boltzmann transport (12 atoms, 11 bands, 195 irreducible k-points): 6 s on 4 vCPUs (Intel Xeon).", "BoltzTraP2, band interpolation and search for valleys (12 atoms, 11 bands, 195 irreducible k-points): 3 s on 4 vCPUs (Intel Xeon).", "Together these used 9.0 vCPU-hours."]}}